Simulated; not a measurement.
{"series": "Al through openings in monolayer 1H-NbS₂", "what_changes": "the opening", "about": "These values are gathered from the members' own records, and the series may have further members that aren't given here. A pair of members is compared in the methods that have both. The methods disagree on it if two put it in opposite orders, each by more than any stated margin, and it's otherwise too close to tell if one is within that margin. Signs are counted likewise. A percentage is null where the mean size is within the margin. Agreement between methods doesn't show that they're right.", "quantities": [{"quantity": "the barrier for one neutral atom to pass through, from where it lands on the upper face (0 where it falls into the opening; a low one can hide a deep trap, as it leaves out the energy to get away), in eV", "methods_and_checks": ["Plane-wave PAW DFT in our DFT code, on a neutral, free-standing sheet. r²SCAN+rVV10 (in TaS₂ and NbS₂, rev-vdW-DF2) relaxed the minima and paths, which the learned potential PET-MAD-S 1.6 proposed, and the other functionals are single points at its structures. The barriers are unchecked, as we found no measured one for a metal's passage through a known opening. Against related measurements, mostly on supported sheets or bulk crystals, r²SCAN+rVV10 missed two of our marks. Taking a top under the free atom's energy plus 0.3 eV as passable, it gave 4 of 5 reported outcomes (3 of them inferred with DFT's help), but not the only one that was blocked, Au at bilayer silica. For K on graphene it gave a binding 46% (0.46 eV) stronger, and a height just over 7% lower, than those on graphite, against marks of 25% and 7%. It met our marks on 6 bond lengths in graphene's holes (1.2% off on average; 4 are EXAFS fits of N-doped carbon powders) and on adatoms' sites and magnetism (5 of 6 right, but not Co's site). The search can miss a lower path or minimum. A second one, with other random starts and twice the effort, moved 5 of 58 random cases' barriers by over 0.1 eV: one down by 0.4 eV (53%), and four up by 8 to 14%. Another learned potential led DFT to a barrier over 0.1 eV lower in 2 of 27 (by 4 to 5%), and to such a deeper minimum in 1 of 28 (by 7% of its binding). Cells about twice as large moved 10 barriers by 0.05 eV on average (1.5% of their mean, but 45% of the smallest), and their binding energies by up to 7%, though the cases that depend most on the k-mesh weren't among them. In 4 cases VASP, on the same structures, differed by up to 0.02 eV in the barrier (at most 8%) and up to 0.13 eV in the binding energy (29% of that one)."], "members": [{"member": "no defect", "rev-vdW-DF2": 2.92, "r²SCAN+rVV10": 3.16, "RPBE": 2.75}, {"member": "one S vacancy in the upper face", "rev-vdW-DF2": 2.35, "RPBE": 2.05}, {"member": "two S vacancies, one in each face and as close as they can be", "rev-vdW-DF2": 1.68, "RPBE": 1.57}]}, {"quantity": "the atom's binding energy in the deepest minimum that was found at the opening with the sheet's atoms in their places, from the free atom (positive where it binds), in eV", "methods_and_checks": ["Plane-wave PAW DFT in our DFT code, on a neutral, free-standing sheet. r²SCAN+rVV10 (in TaS₂ and NbS₂, rev-vdW-DF2) relaxed the minima and paths, which the learned potential PET-MAD-S 1.6 proposed, and the other functionals are single points at its structures. The barriers are unchecked, as we found no measured one for a metal's passage through a known opening. Against related measurements, mostly on supported sheets or bulk crystals, r²SCAN+rVV10 missed two of our marks. Taking a top under the free atom's energy plus 0.3 eV as passable, it gave 4 of 5 reported outcomes (3 of them inferred with DFT's help), but not the only one that was blocked, Au at bilayer silica. For K on graphene it gave a binding 46% (0.46 eV) stronger, and a height just over 7% lower, than those on graphite, against marks of 25% and 7%. It met our marks on 6 bond lengths in graphene's holes (1.2% off on average; 4 are EXAFS fits of N-doped carbon powders) and on adatoms' sites and magnetism (5 of 6 right, but not Co's site). The search can miss a lower path or minimum. A second one, with other random starts and twice the effort, moved 5 of 58 random cases' barriers by over 0.1 eV: one down by 0.4 eV (53%), and four up by 8 to 14%. Another learned potential led DFT to a barrier over 0.1 eV lower in 2 of 27 (by 4 to 5%), and to such a deeper minimum in 1 of 28 (by 7% of its binding). Cells about twice as large moved 10 barriers by 0.05 eV on average (1.5% of their mean, but 45% of the smallest), and their binding energies by up to 7%, though the cases that depend most on the k-mesh weren't among them. In 4 cases VASP, on the same structures, differed by up to 0.02 eV in the barrier (at most 8%) and up to 0.13 eV in the binding energy (29% of that one)."], "members": [{"member": "no defect", "rev-vdW-DF2": 3.83, "r²SCAN+rVV10": 3.76, "RPBE": 3.29}, {"member": "one S vacancy in the upper face", "rev-vdW-DF2": 3.54, "r²SCAN+rVV10": 3.88, "RPBE": 3.1}, {"member": "two S vacancies, one in each face and as close as they can be", "rev-vdW-DF2": 3.89, "r²SCAN+rVV10": 4.18, "RPBE": 3.44}], "agreement": {"margin": 0.1, "all methods": {"on_each_member's_sign": {"agree": 3, "disagree": 0}, "on_each_pair's_order": {"agree": 1, "disagree": 1, "too_close_to_tell": 1}}, "r²SCAN+rVV10 against rev-vdW-DF2": {"on_each_member's_sign": {"agree": 3, "disagree": 0}, "on_each_pair's_order": {"agree": 1, "disagree": 1, "too_close_to_tell": 1}, "mean_difference": 0.187, "mean_absolute_difference_as_percent_of_the_mean_size": 6.2, "mean_absolute_difference_in_changes_between_members_as_percent_of_their_mean_size": 117.1}, "RPBE against rev-vdW-DF2": {"on_each_member's_sign": {"agree": 3, "disagree": 0}, "on_each_pair's_order": {"agree": 2, "disagree": 0, "too_close_to_tell": 1}, "mean_difference": -0.477, "mean_absolute_difference_as_percent_of_the_mean_size": 12.7, "mean_absolute_difference_in_changes_between_members_as_percent_of_their_mean_size": 28.6}}}]}